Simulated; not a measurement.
{"formula": "Co2Al", "space_group": "Cmcm", "property": "magnetocrystalline anisotropy and orbital moments", "method": {"name": "r²SCAN with spin–orbit coupling, in the projected form, by second variation, summed by tetrahedra", "program": "dft", "known_error": "On 20 ferromagnetic metals in our tests, given their measured structures and orders, it had the measured easy direction for 16 and the anisotropy constant within a factor of two for 10, but another order can reverse its sign. r²SCAN has no unique form for spins that can tilt. On 60 random magnets with small cells, in the DFT code but with smearing, older PAW data and coarser k-meshes, the spin–orbit part in its multicollinear form, which we trust less, differed from the projected form's by a median of 21%, and had the other sign for 6. In the projected form, second variation came within 10% of self-consistent runs for 56 of the 58 of those that had both."}, "notes": ["The anisotropy field is 2K/M, the magnetic hardness is √(K/μ₀M²), and the bound on the energy product is for a coercivity as large as that field.", "The anisotropy is for 0 K, and includes the dipolar energy. We haven't tested the orbital moments against measurements.", "An element's sites are numbered as they come in the structure.", "The remaining notes are on the crystal's structure and ground state.", "r²SCAN puts the magnetic metals Cr, Fe and Co too low in energy beside many of their compounds, so one that has been made can seem unstable, most of all where that element is among its competing phases.", "r²SCAN can give a metal moments that are too large, or that the real one lacks, and can choose the wrong order."], "values": {"anisotropy_constant_MJ_per_m3": 0.2, "anisotropy_energy_meV_per_magnetic_atom": 0.021, "easy_axis": "c", "hard_axis": "a", "direction_is_clear_of_the_k_point_error": true, "anisotropy_field_T": 0.52, "magnetic_hardness_parameter": 0.52, "bound_on_the_energy_product_kJ_per_m3": 186, "spin_magnetisation_T": 0.97, "orbital_moments_μB": {"spins along c": {"Co1": 0.045, "Co2": 0.066}, "spins along b": {"Co1": 0.033, "Co2": 0.072}}}, "structure": {"cell": {"a": 2.828, "b": 12.185, "c": 3.988}, "sites": [["Co", "4c", 0, 0.0869, 0.25], ["Co", "4c", 0, 0.7468, 0.25], ["Al", "4c", 0, 0.4186, 0.25]], "relaxed_in": "r²SCAN", "starting_structure": "a calculated one from the Alexandria database"}, "ground_state": {"method": "r²SCAN", "program": "dft", "energy_above_hull_meV_per_atom": 60, "magnetic_order": "ferromagnetic"}, "notes_on_the_results": {"notes": ["Spin–orbit coupling is added to the collinear state by second variation. In r²SCAN the spin moments within atomic spheres are Co1 1.22, Co2 1.96, Al −0.06 μB.", "The easiest direction is c. Spins along b cost 0.0214 meV per magnetic atom more, and along a, the hardest, 0.0360. The barrier between the first two is K = 0.199 MJ/m³, to within about 0.022 from the k-points and how they are summed.", "In meV per magnetic atom, the energy along b less that along c is made of +0.0032 from spin–orbit coupling in second variation with smearing, +0.0047 from removing the smearing and +0.0135 from the dipolar fields between the atoms (without a sample's shape). Half the change in each element's spin–orbit energy is Co +0.0025, Al +0.0008. That splits what two elements cause together equally between them, and would add up to the first part if second order were exact. The shares leave out what removing the smearing adds, so they are at best a rough guide to which element causes the anisotropy.", "Orbital moments are means over a site's atoms, projected on orthogonalised (Löwdin) atomic orbitals, in second variation, and positive where parallel to the atom's spin.", "The dipolar part is summed over the spin density of the run without spin–orbit coupling. It leaves out each atom's field on itself, taking an atom to be all the points that lie nearest to it. With touching spheres as the atoms, it would be +0.0133 meV per magnetic atom, in place of +0.0135.", "In its projected form, r²SCAN sees the spin density only along the direction that is being tested, so a tilt of the spins away from that direction has no exchange field.", "The finest k-mesh has 6,000 points. The directions' energies are summed on it by tetrahedra, which have no smearing but converge more slowly with the k-mesh. The density, the spin and orbital moments and the elements' shares have a Gaussian smearing of 0.1 eV. The PAW data and the cutoff, of 561 eV, are the defaults of the DFT code."]}, "run_times": {"this_property": ["r²SCAN single point (6 atoms, 750 k-points, spin-polarised): 25 s on 4 vCPUs (Intel Xeon).", "NumPy and SciPy, dipolar sum over the spin density: 3 s on 4 vCPUs (Intel Xeon).", "r²SCAN single point with force-theorem magnetic anisotropy, continued from the converged state (6 atoms, 750 k-points, 6,000-point k-mesh for the non-self-consistent bands, spin-polarised): 3.1 min on 4 vCPUs (Intel Xeon).", "Together these used 14 vCPU-minutes."]}}